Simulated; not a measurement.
{"material": "amorphous Si₇₈La₂₂ oxynitride with 47% N", "family": "silicate glasses and oxynitrides", "design": {"base": "Si", "second": "La", "second_percent": 22, "third": null, "third_percent": 0, "fourth": null, "fourth_percent": 0, "nitrogen": 47}, "nominal_atomic_percent": {"La": 8.69, "N": 28.43, "O": 32.05, "Si": 30.83}, "method": "One cell of this glass, which learned potentials quenched from the melt and DFT then relaxed. One cell's values scatter about the glass's. Springs kept the hot anions from pairing. So fast a quench leaves more disorder than a real glass has, and the composition may really crystallise or unmix. VASP then calculated the cells in r²SCAN+rVV10 at one k-point, without spin. A cell counts as relaxed if no force is over 0.15 eV/Å. A learned potential proposes how the ions follow a strain or a field, and directions in which it slides are pinned. That can leave one cell's modulus a fifth too high. The moduli are Voigt's averages, an upper bound. Neighbours are counted within 1.32 times the cation's usual distance to its three nearest anions, and their means are over the cations. The mean bond length averages each kind of bond's median. The formation energy is from the elements' crystals and molecules, whose runs had their own cutoff and k-meshes, with no correction. The electrons' responses are plain r²SCAN's. The spectrum is of independent electrons on a finer mesh, with the empty bands raised by HSE06's shift. Tauc's line is fitted where α is 30,000 to 200,000 per cm, and no gap is given where it ends well below the cells' lowest transitions. The index is at 633 nm, from ε∞ in a finite field, with that spectrum's dispersion.", "check_against_measurements": {"summary": "Against measurements on dense films and bulk glasses of oxides and oxynitrides, this method's mean error, and its root-mean-square error in a change, were: density 1% low and 5% (45 cases); Young's modulus 18% low and 21% (29 cases); index 1% high and 3% (34 cases); dielectric constant κ 3% low and 37% (76 cases); Tauc gap 13% low and 23% (31 cases, and 1 with no value). Over amorphous materials of all sorts, they were 1% high and 2% for 50 bond lengths, and 1% high and 13% for 53 coordination numbers. No formation energy or thermal conductivity was compared.", "properties": {"density": {"bar": "met", "least_change_taken_as_resolved": "12%"}, "Young's modulus": {"bar": "missed, with an error in a change of 21% (23% among films), against a bar of 11% and 64% for predicting no change", "least_change_taken_as_resolved": "26%"}, "refractive index": {"bar": "missed, with an error in a change of 4.1% among films, against a bar of 3.5% and 19% for predicting no change", "least_change_taken_as_resolved": "7%"}, "dielectric constant κ": {"bar": "missed, with an error in a change of 37% (45% among films), against a bar of 15% and 90% for predicting no change", "least_change_taken_as_resolved": "57%"}, "Tauc gap": {"bar": "missed, with an error in a change of 23%, against a bar of 9% and 39% for predicting no change", "least_change_taken_as_resolved": "26%"}, "mean bond length": {"bar": "missed, with an error in a change of 2.7% among films, against a bar of 2% and 22% for predicting no change", "least_change_taken_as_resolved": "4%"}, "mean coordination number": {"bar": "missed, with an error in a change of 13% (15% among films), against a bar of 10% and 69% for predicting no change", "least_change_taken_as_resolved": "17%"}}}, "atoms_in_the_cell": {"La": 9, "N": 29, "O": 32, "Si": 31}, "density_g_per_cm3": 3.807, "youngs_modulus_gpa": 132.466, "mean_coordination": 4.625, "mean_bond_length_angstrom": 1.973, "formation_energy_ev_per_atom": -2.218, "static_dielectric_constant": 10.458, "refractive_index": 1.893, "tauc_gap_ev": 4.991, "bulk_modulus_gpa": 94.724, "shear_modulus_gpa": 52.278, "electronic_dielectric_constant": 3.498, "hse06_gap_between_levels_at_gamma_ev": 4.58, "failures": [], "structure_from_the_learned_potential": {"cubic_cell_side_angstrom": 10.987, "positions_angstrom": {"La": [[5.339, 6.265, 2.825], [9.954, 6.01, 4.804], [1.84, 3.946, 2.916], [2.365, 9.142, 6.139], [0.696, 1.247, 8.054], [1.727, 5.24, 6.874], [6.682, 9.092, 10.723], [3.369, 10.548, 2.624], [10.165, 8.706, 1.986]], "N": [[5.745, 7.895, 4.728], [5.526, 1.545, 2.802], [5.726, 6.503, 7.514], [8.361, 2.687, 2.323], [9.785, 8.344, 8.402], [6.38, 4.236, 3.273], [0.137, 2.006, 3.301], [10.315, 10.339, 4.012], [3.347, 5.076, 8.636], [7.892, 6.428, 9.307], [5.625, 10.732, 4.996], [7.405, 0.329, 0.615], [2.061, 0.315, 4.591], [5.749, 9.815, 2.335], [3.697, 2.909, 10.287], [7.415, 4.128, 7.587], [1.871, 0.677, 10.46], [2.315, 1.843, 1.592], [8.775, 3.955, 5.03], [10.251, 1.338, 0.737], [7.007, 2.229, 5.069], [8.406, 2.603, 10.274], [8.987, 10.929, 9.24], [6.082, 3.061, 0.727], [5.728, 5.051, 9.964], [8.433, 1.944, 7.534], [8.872, 8.792, 0.064], [8.154, 4.921, 0.64], [10.796, 5.717, 8.819]], "O": [[1.628, 4.73, 10.812], [3.832, 0.394, 6.761], [2.744, 8.623, 3.689], [3.111, 5.988, 3.641], [4.197, 2.126, 4.923], [1.966, 2.29, 6.437], [3.481, 7.034, 6.259], [7.868, 9.474, 3.943], [4.85, 9.035, 7.008], [3.225, 7.205, 1.449], [9.153, 6.428, 2.626], [6.465, 7.002, 0.717], [0.96, 10.644, 2.076], [10.56, 6.313, 0.475], [10.476, 4.092, 1.822], [8.563, 10.624, 6.304], [0.795, 7.096, 2.8], [0.647, 7.474, 6.516], [0.276, 9.677, 10.313], [1.658, 7.201, 10.214], [0.198, 10.08, 6.836], [0.83, 4.789, 4.878], [9.484, 8.4, 5.64], [6.482, 10.901, 7.769], [4.584, 0.563, 0.548], [4.308, 7.342, 9.871], [1.384, 3.241, 8.757], [4.041, 4.043, 2.149], [2.89, 9.266, 0.008], [2.209, 9.943, 8.443], [8.689, 6.336, 7.039], [6.048, 2.456, 9.089]], "Si": [[6.22, 9.393, 3.981], [7.954, 3.097, 6.257], [5.033, 7.525, 6.252], [6.042, 0.415, 1.583], [9.078, 9.852, 4.966], [8.743, 0.962, 10.749], [7.694, 3.343, 3.845], [4.699, 5.992, 8.913], [9.567, 5.437, 1.423], [8.114, 0.29, 7.698], [9.72, 9.375, 9.755], [5.651, 1.425, 4.512], [5.277, 10.565, 6.684], [1.853, 10.026, 9.966], [5.329, 3.383, 10.226], [2.528, 3.975, 9.624], [0.951, 0.955, 0.985], [7.281, 5.809, 7.78], [7.755, 3.276, 0.778], [2.952, 1.34, 5.632], [3.253, 1.548, 0.201], [10.531, 8.619, 6.907], [7.09, 5.875, 10.711], [0.618, 5.925, 10.259], [9.446, 6.659, 8.548], [2.37, 7.231, 2.971], [7.607, 2.867, 8.753], [10.031, 2.447, 2.141], [5.406, 3.24, 2.296], [3.048, 7.638, 10.876], [0.545, 0.434, 3.718]]}}, "structure_relaxed_by_dft": {"cubic_cell_side_angstrom": 10.985, "positions_angstrom": {"La": [[5.345, 6.266, 2.833], [9.937, 6.027, 4.801], [1.83, 3.961, 2.895], [2.371, 9.159, 6.146], [0.636, 1.284, 8.038], [1.774, 5.278, 6.84], [6.678, 9.082, 10.706], [3.393, 10.571, 2.642], [10.15, 8.729, 1.996]], "N": [[5.761, 7.886, 4.721], [5.536, 1.541, 2.799], [5.723, 6.482, 7.506], [8.352, 2.673, 2.332], [9.768, 8.34, 8.396], [6.376, 4.231, 3.265], [0.145, 2.001, 3.308], [10.315, 10.337, 4.01], [3.329, 5.089, 8.654], [7.886, 6.432, 9.312], [5.623, 10.719, 4.984], [7.405, 0.327, 0.604], [2.066, 0.311, 4.617], [5.755, 9.809, 2.328], [3.697, 2.905, 10.282], [7.429, 4.119, 7.601], [1.863, 0.682, 10.457], [2.33, 1.819, 1.602], [8.744, 3.977, 5.037], [10.247, 1.322, 0.762], [7.002, 2.23, 5.072], [8.409, 2.594, 10.277], [8.995, 10.923, 9.229], [6.082, 3.057, 0.725], [5.738, 5.038, 9.945], [8.44, 1.937, 7.529], [8.867, 8.787, 0.061], [8.147, 4.916, 0.649], [10.808, 5.714, 8.809]], "O": [[1.623, 4.721, 10.831], [3.845, 0.394, 6.765], [2.773, 8.632, 3.692], [3.108, 5.992, 3.639], [4.205, 2.122, 4.926], [1.978, 2.313, 6.447], [3.486, 7.04, 6.261], [7.876, 9.47, 3.916], [4.868, 9.026, 7.006], [3.239, 7.217, 1.445], [9.144, 6.455, 2.628], [6.448, 6.999, 0.725], [0.968, 10.638, 2.103], [10.552, 6.307, 0.47], [10.451, 4.098, 1.856], [8.535, 10.622, 6.284], [0.798, 7.117, 2.783], [0.636, 7.48, 6.493], [0.276, 9.671, 10.313], [1.663, 7.194, 10.217], [0.179, 10.095, 6.837], [0.815, 4.811, 4.871], [9.46, 8.402, 5.643], [6.483, 10.905, 7.757], [4.595, 0.562, 0.543], [4.318, 7.351, 9.861], [1.376, 3.229, 8.775], [4.033, 4.04, 2.146], [2.888, 9.278, 10.984], [2.217, 9.935, 8.426], [8.694, 6.319, 7.044], [6.052, 2.439, 9.085]], "Si": [[6.226, 9.383, 3.968], [7.941, 3.098, 6.261], [5.048, 7.517, 6.247], [6.048, 0.411, 1.574], [9.073, 9.853, 4.957], [8.751, 0.949, 10.75], [7.688, 3.341, 3.844], [4.697, 5.986, 8.908], [9.554, 5.447, 1.428], [8.123, 0.283, 7.693], [9.722, 9.368, 9.751], [5.656, 1.415, 4.505], [5.282, 10.557, 6.674], [1.848, 10.042, 9.95], [5.329, 3.372, 10.222], [2.525, 3.972, 9.63], [0.953, 0.949, 0.998], [7.281, 5.799, 7.789], [7.754, 3.267, 0.784], [2.958, 1.345, 5.65], [3.255, 1.541, 0.196], [10.519, 8.623, 6.906], [7.081, 5.87, 10.714], [0.618, 5.918, 10.257], [9.449, 6.65, 8.56], [2.377, 7.246, 2.965], [7.612, 2.853, 8.759], [10.022, 2.438, 2.164], [5.401, 3.238, 2.289], [3.054, 7.651, 10.866], [0.556, 0.427, 3.737]]}}, "run_times": ["melt and quench on the learned potential PET-MAD-S 1.6 (with VASP's single points, to correct its pressure), 6 runs (99 to 104 atoms): 3,085 to 7,212 s each on 4 vCPUs (AMD EPYC, Intel Xeon).", "r²SCAN+rVV10 relaxation in VASP, 6 runs (99 to 104 atoms): 270 to 687 s each on 16 vCPUs (AMD EPYC, Intel Xeon).", "r²SCAN response to a field in VASP, 4 runs (99 to 104 atoms): 1,511 to 1,944 s each on 16 vCPUs (AMD EPYC, Intel Xeon).", "r²SCAN+rVV10 force constants in VASP, 4 runs (99 to 104 atoms): 556 to 1,379 s each on 16 vCPUs (AMD EPYC, Intel Xeon).", "r²SCAN+rVV10 elastic constants in VASP, 6 runs (99 to 104 atoms): 833 to 2,032 s each on 16 vCPUs (AMD EPYC, Intel Xeon).", "HSE06 levels in VASP, 4 runs (99 to 104 atoms): 123 to 256 s each on 16 vCPUs (Intel Xeon).", "r²SCAN optical spectrum in VASP, 4 runs (99 to 104 atoms): 689 to 1,900 s each on 16 vCPUs (AMD EPYC, Intel Xeon)."]}